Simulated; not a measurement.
{"formula": "Zr3RuB7", "space_group": "Cmcm", "property": "relaxed structure and formation energy", "method": {"name": "r²SCAN", "program": "dft", "known_error": "On alloys and other crystals with few anions or none in our tests, it missed measured formation enthalpies by 0.05 eV per atom and volumes by 1.5% on average. Its competing phases and elements may have used any of our builds. Put on one zero, their energies agreed within 0.13 meV per atom in nine of ten, but about one magnetic run in fifty ended in another state."}, "notes": ["A learned potential took the relaxation's first steps, and DFT finished it. No distortion of lower symmetry was looked for, except any that an order of spins or orbitals brings, so the crystal may be unstable against one.", "The hull is built from a list of measured and predicted phases of these elements, in the same method. Most of those were relaxed by a learned potential and then loosely by DFT, which in a few left the potential's cell as it was.", "In our tests the cohesive energies of 22 transition metals missed by 0.4 eV per atom on average, and a compound carries its elements' errors in proportion.", "The states at the Fermi level are averaged over about 0.1 eV.", "A label such as Zr1 counts that element's sites, in the structure's order.", "Our list of phases has no other structure of this formula, so none was compared."], "values": {"formation_energy_eV_per_atom": -0.862, "energy_above_hull_meV_per_atom": 72, "cohesive_energy_eV_per_atom": 6.93, "band_gap_eV": 0.0, "states_at_fermi_level_per_eV_per_atom": 0.31, "unenhanced_sommerfeld_coefficient_mJ_per_K2_per_mol_of_atoms": 0.73, "density_g_per_cm3": 6.57, "volume_Å3_per_atom": 10.35, "magnetic_order": "none", "dimensions_of_bonding": 3, "is_polar": false, "nearest_neighbours_Å": {"B–B": 1.75, "Ru–B": 2.26, "Zr–B": 2.5}, "neighbours": {"Zr1": "11 B at 2.56 to 2.91 Å, 1 Ru at 2.96 Å and 8 Zr (4 at 3.27, 2 at 3.35 and 2 at 3.48 Å)", "Zr2": "11 B at 2.50 to 2.58 Å, 2 Ru at 2.90 and 2.94 Å and 7 Zr at 3.27 to 3.54 Å", "Ru": "10 B (4 at 2.26, 4 at 2.27 and 2 at 2.33 Å) and 5 Zr (2 at 2.90, 2 at 2.94 and 1 at 2.96 Å)", "B1": "2 B at 1.81 Å (105° apart), 2 Ru at 2.33 Å and 5 Zr (4 at 2.55 and 1 at 2.91 Å)", "B2": "3 B (1 at 1.76 and 2 at 1.91 Å) and 6 Zr at 2.50 to 2.61 Å", "B3 and B4": "3 B at 1.75 to 1.83 Å, 2 Ru at 2.26 to 2.27 Å and 4 Zr at 2.51 to 2.56 Å"}, "shortest_distances_of_other_pairs_Å": {"Ru–Ru": 3.35}, "lowest_mixture_of_other_formulas": [{"formula": "ZrB2", "space_group": "P6/mmm", "share_of_atoms": 0.818, "formation_energy_eV_per_atom": -1.063, "structure_is_from": "the Materials Project"}, {"formula": "RuB", "space_group": "P-6m2", "share_of_atoms": 0.182, "formation_energy_eV_per_atom": -0.356, "structure_is_by_analogy": true}], "energy_above_that_mixture_meV_per_atom": 72}, "structure": {"cell": {"a": 3.353, "b": 14.951, "c": 9.087}, "sites": [["Zr", "4c", 0, 0.2479, 0.25], ["Zr", "8f", 0, 0.1068, 0.5552], ["Ru", "4c", 0, 0.0502, 0.25], ["B", "4c", 0, 0.4423, 0.25], ["B", "8f", 0, 0.2734, 0.533], ["B", "8f", 0, 0.3665, 0.6507], ["B", "8f", 0, 0.4837, 0.5922]], "relaxed_in": "r²SCAN", "before_relaxation": {"source": "a calculated one from the Alexandria database", "space_group": "Cmcm", "cell": {"a": 3.363, "b": 14.989, "c": 9.131}, "sites": [["Zr", "4c", 0, 0.2477, 0.25], ["Zr", "8f", 0, 0.1072, 0.5545], ["Ru", "4c", 0, 0.0495, 0.25], ["B", "4c", 0, 0.4421, 0.25], ["B", "8f", 0, 0.2732, 0.5334], ["B", "8f", 0, 0.3663, 0.6508], ["B", "8f", 0, 0.4838, 0.5922]]}}, "notes_on_the_results": {"notes": ["The formation energy is relative to ω-Zr (lower in r²SCAN than its usual form), hcp Ru and α-rhombohedral B.", "No lower state came from starting with parallel or opposed spins."]}, "run_times": {"relaxation_and_ground_state": ["The learned potential PET-MAD, first guess at the structure, which DFT may not use (22 atoms): 11 s on 4 vCPUs (AMD EPYC).", "r²SCAN single point, 3 runs (22 atoms): from 22 s (40 k-points, spin-polarised) to 24 s (192 k-points, light settings) on 4 vCPUs (Intel Xeon), summing to 68 s.", "r²SCAN single point, 9 runs: from 6 s (22 atoms, 192 k-points, spin-polarised, light settings) to 23 s (44 atoms, 80 k-points, spin-polarised, light settings) on 16 vCPUs, summing to 2.0 min.", "r²SCAN relaxation (22 atoms, 192 k-points, 5 steps): 6 s on 16 vCPUs (AMD EPYC).", "r²SCAN single point with band energies (22 atoms, 240 k-points, bands at 172 k-points): 19 s on 16 vCPUs (Intel Xeon).", "Together these used 44 vCPU-minutes."]}}